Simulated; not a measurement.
{"formula": "Co8Pt3", "space_group": "C2/m", "property": "magnetic moments under pressure", "method": {"name": "r²SCAN, from cells of slightly less and more volume with the shape and atoms relaxed, at 0 K", "program": "dft", "known_error": "In our tests of r²SCAN on three strongly magnetic metals, the net moment's fall with pressure was within 12% of the measured one in two of them, but three times too small in YFe₂, and in 29 crystals whose d ln m/d ln V was 1 or more, another meta-GGA found no magnetic order in half, and typically differed by a factor of two in the rest."}, "notes": ["The values leave out spin–orbit coupling.", "The remaining notes are on the crystal's structure and ground state.", "r²SCAN puts the magnetic metals Cr, Fe and Co too low in energy beside many of their compounds, so one that has been made can seem unstable, most of all where that element is among its competing phases.", "r²SCAN can give a metal moments that are too large, or that the real one lacks, and can choose the wrong order."], "structure": {"cell": {"a": 8.157, "b": 3.668, "c": 9.324, "beta": 105.6}, "sites": [["Co", "4i", 0.1828, 0, 0.2718], ["Co", "4i", 0.2728, 0, 0.9107], ["Co", "4i", 0.3563, 0, 0.5462], ["Co", "4i", 0.4542, 0, 0.1807], ["Pt", "2a", 0, 0, 0], ["Pt", "4i", 0.0915, 0, 0.6413]], "relaxed_in": "r²SCAN", "starting_structure": "a calculated one from the Alexandria database"}, "values": {"log_moment_slope_with_log_volume": 0.45, "hydrostatic_bulk_modulus_GPa": 217}, "ground_state": {"method": "r²SCAN", "program": "dft", "energy_above_hull_meV_per_atom": 54, "magnetic_order": "ferromagnetic"}, "notes_on_the_results": {"notes": ["With 2% less and more volume (steps of 0.02 in ln V), and the shape and atoms relaxed, in the same magnetic order, the pressure changes by +4.55 and −4.11 GPa, which is a bulk modulus of 217 GPa. Each 1% of volume changes a by 0.30%, b by 0.41% and c by 0.29%, and the angles too.", "The integral of the spin density's size, which is 1.71 μB per atom, changes by −0.94% when squeezed and by +0.88% when stretched, so d ln m/d ln V is 0.45. The net moment changes by −0.151 and +0.139 μB per formula unit."]}, "run_times": {"this_property": ["r²SCAN relaxation in a fixed cell, 9 runs (11 atoms, 720 k-points, spin-polarised): from 68 s (3 steps) to 96 s (5 steps) on 16 vCPUs (AMD EPYC), summing to 12 min."]}}